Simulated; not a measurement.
{"formula": "CaMoO4", "space_group": "I4_1/a", "property": "the electronic and static permittivities, Born charges and optical vibrations at Γ", "method": {"name": "a repeat of the dielectric response, starting from the crystal as relaxed in r²SCAN", "program": "VASP 6.6.1", "run_in": "r²SCAN", "the_first_calculation_was_run_in": "r²SCAN", "as_run": ["VASP calculated the response to a field from finite fields, and the vibrations at Γ from displacements in r²SCAN, for the crystal as our DFT code relaxed it."], "by_quantity": ["birefringence: r²SCAN, of the electrons alone, at long wavelengths; in size", "refractive index: r²SCAN, of the electrons alone, at long wavelengths"], "the_first_calculation_in_general": "Perturbation theory gives the electronic permittivity and, except in most magnets, the Born charges. Where it can't take the ground state's functional, another stands in. Harmonic vibrations give the ions' part. Against measurements, r²SCAN's electronic permittivity was typically 5% off (HSE06's 2%), at worst 31% high or 66% low, and the top frequency 3%. Across 120 crystals, r²SCAN's static permittivity was typically 4% off below 20, and 21% above. Our DFT code gives the electrons' response and force constants. A repeat uses VASP. Our own scripts take slopes where runs give only forces or Berry phases, impose symmetry and sum rules, find the modes, and apply Gonze and Lee's formulas.", "caveats": ["VASP's response to a field is on a fixed k-mesh, and unlike our DFT code's has no test of its own error."]}, "notes": ["VASP calculated the response to a field from finite fields, and the vibrations at Γ from displacements in r²SCAN, for the crystal as our DFT code relaxed it.", "VASP's response to a field is on a fixed k-mesh, and unlike our DFT code's has no test of its own error. We set its finite fields up to 2.5 times as strong as those from which VASP warns of tunnelling."], "values": {"electronic_permittivity": 3.74, "static_permittivity": 10.9, "refractive_index": 1.935, "birefringence": 0.003, "lowest_optical_vibration_at_Γ_in_cm⁻¹": 112, "highest_vibration_at_Γ_without_the_longitudinal_shift_in_cm⁻¹": 895, "highest_vibration_at_Γ_with_the_longitudinal_shift_in_cm⁻¹": 917}, "structure": {"origin_choice": 2, "cell": {"a": 5.226, "c": 11.383}, "sites": [["Ca", "4a", 0, 0.25, 0.125], ["Mo", "4b", 0, 0.25, 0.625], ["O", "16f", 0.1506, 0.0075, 0.7097]], "relaxed_in": "r²SCAN", "starting_structure": "a measured one from the Crystallography Open Database"}, "notes_on_the_results": {"notes": ["Electronic permittivity ε∞, with the ions held: 3.74 in the plane of a and b and 3.75 along c, with a mean of 3.74. Well below the gap and above the vibrations, the mean gives a refractive index of 1.935, and the birefringence is 0.003, with the higher index for a field along c.", "Born charges in e, as means over directions: Ca +2.87, Mo +4.53, O −1.85 (principal values −3.29, −1.21 and −1.05).", "Static permittivity, with the ions free and the cell held: 11.6 in the plane of a and b and 9.52 along c, with a mean of 10.9. Of the 7.19 that the ions add to the mean, 2.98 comes from the vibration at 203 cm⁻¹ (kinetic energy 76% Ca and 15% Mo), 1.07 from that at 247 cm⁻¹ (82% O and 12% Ca) and 1.04 from that at 150 cm⁻¹ (96% O). The polar vibrations' mean frequency, weighted by what each adds and taken over inverse squares, is 216 cm⁻¹.", "Optical vibrations at Γ, without the longitudinal shift, run from 112 to 895 cm⁻¹, and number 33. The lowest one's kinetic energy is 73% Mo and 24% O, and the highest one's 100% O. With the field that a long polar wave brings, the highest frequency in any direction is 917 cm⁻¹, and that vibration's kinetic energy is 79% O and 21% Mo."]}, "run_times": {"this_calculation": ["VASP, r²SCAN finite-field permittivity and Born charges with their ground state (12 atoms, 5×5×5 k-mesh): 63 min on 16 vCPUs (Intel Xeon).", "VASP, r²SCAN forces in one displaced cell for Γ phonons, 10 runs (12 atoms, 75 k-points): 75 s to 5.1 min each on 16 vCPUs, summing to 24 min.", "Together these used 23 vCPU-hours."]}}